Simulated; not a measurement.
{"formula": "PbSe", "space_group": "Fm-3m", "property": "point defect", "of": {"defect": "Li on Pb's site"}, "method": {"name": "HSE06 supercell at one k-point, with the atoms held where r²SCAN+rVV10 left them after a search in PBEsol, and corrected for its size", "program": "VASP 6.6.1, with our DFT code for the band gap and the permittivities, and pydefect 0.10.1 for the correction", "known_error": "Only two deep acceptors' levels were checked, which were 0.06 and 0.13 eV deeper than measured."}, "notes": ["Charges from +1 to −1 were calculated, in a supercell of 54 atoms whose images lie 13.0 Å apart. There, at one mean-value k-point, away from Γ, VASP relaxed ten defect structures with PBEsol, and then, with r²SCAN+rVV10, the best at each charge that the defect held. A relaxation stops, often at its first step in the second functional, once it is predicted to gain under 4 meV more in the first or 8 meV in the second, and that gain is counted. One that runs out of steps may have up to 50 meV left. The size correction (after Kumagai and Oba) uses a static permittivity of over 200.", "Only the nearest neighbours are listed, so longer bonds may be left out.", "A shallow level's depth isn't the hybrid's own, since the model takes its mass and permittivity from the study in r²SCAN.", "The remaining notes are on the crystal's structure and ground state.", "Without spin–orbit coupling, the gap in r²SCAN+rVV10 of a compound of Pb, Bi or Po can be far wider than the real one, as it is in PbTe and Bi₂Te₃.", "With spin–orbit coupling a gap in r²SCAN+rVV10 is usually too narrow, so it needn't be nearer the real one than the gap without."], "caution": "Some of these results are doubtful; see the notes after them.", "values": {"host_band_gap_eV": 0.72, "stable_charges": [0, -1], "transition_levels": [{"charges": "0/-1", "above_valence_band_eV": 0.0, "below_conduction_band_eV": 0.72, "kind": "shallow acceptor"}]}, "structure": {"cell": {"a": 6.14}, "sites": [["Pb", "4a", 0, 0, 0], ["Se", "4b", 0.5, 0.5, 0.5]], "relaxed_in": "r²SCAN+rVV10", "starting_structure": "a calculated one from the Materials Project"}, "ground_state": {"method": "r²SCAN+rVV10", "program": "our DFT code", "energy_above_hull_meV_per_atom": 0, "magnetic_order": "none"}, "notes_on_the_results": {"notes": ["VASP then ran HSE06 on two of the defect's structures and on the perfect cell, with the atoms held. Those are the states that were stable in r²SCAN or might become so, and the hybrid hasn't tested any other charge. The valence-band top is the perfect cell's highest level, moved by r²SCAN's step from its k-point to the true top, and the gap of 0.7 eV is HSE06's by our DFT code. Spin–orbit coupling is left out, and may narrow that gap by up to about 1 eV.", "As the Fermi level rises through the gap, the defect's charge goes from 0 to −1. (0/−1) is shallow: no deeper state of its hole was found, and a hydrogen-like model with a calculated band mass of 0.15 free-electron masses binds it by under 0.01 eV. No positive state was found to be stable in the gap.", "Counting from the valence-band top, the study from r²SCAN+rVV10's energies, in the same gap, has (0/−1) shallow, under 0.01 eV from the valence-band top by a hydrogen-like model.", "At a charge of −1, it has 6 Se at 2.79 to 3.20 Å, where Pb had 6 Se at 3.07 Å.", "In HSE06 some of the charge is in a band at a charge of 0, so that state is left out.", "These further numbers aren't settled. A state at a charge of 0 isn't counted, since some of the charge is in a band. If it is counted, then by HSE06's own states, at 0 and −1, (0/−1) lies 0.24 eV inside the valence band. The energy of so spread a hole depends on the cell. At its one k-point, the perfect crystal's highest filled level lies 0.33 eV below the valence-band top, and the hole gains up to 0.08 eV by exchange with itself.", "The remaining notes are on the crystal's structure and ground state.", "The crystal's relaxation began in space group Pnma with 8 atoms in the primitive cell, and ended within 0.03 Å of the higher symmetry of space group Fm-3m.", "An estimate puts this formula's other structure higher. It rests on a stored DFT result in our DFT code's r²SCAN+rVV10."]}, "run_times": {"this_property": ["Our DFT code, r²SCAN single point, 2 runs (2 atoms): 3 s (6×6×6 k-mesh) and 4 s (9×9×9 k-mesh) on 4 vCPUs (AMD EPYC).", "Our DFT code, r²SCAN single point with band energies, 3 runs (2 atoms, 7×7×7 k-mesh): from 3 s (bands at 73 k-points) to 4 s (bands at 4 k-points) on 4 vCPUs (AMD EPYC), summing to 10 s.", "Our DFT code, HSE06 single point (2 atoms, 6×6×6 k-mesh): 6 s on 16 vCPUs (AMD EPYC).", "Our DFT code, r²SCAN DFPT Γ-point phonons, permittivity and Born charges with their ground state (2 atoms, 9×9×9 k-mesh, further k-points of its own for the field's response): 20 s on 4 vCPUs (AMD EPYC).", "Our DFT code, r²SCAN DFPT Γ-point phonons with their ground state (2 atoms, 14×14×14 k-mesh): 7 s on 16 vCPUs (AMD EPYC).", "pydefect, finite-size charge corrections, 10 runs: 1 to 3 s each on 4 vCPUs (AMD EPYC), summing to 21 s.", "Its runs, timed or not, include those on the perfect crystal, and the semilocal search for the defect's structures."]}}